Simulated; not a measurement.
{"material": "amorphous SiO₂/largely crystalline HfO₂ with an oxide layer of 50% Lu and 50% Sc", "family": "dipole layers between amorphous silica and largely crystalline hafnia", "design": {"dopant": "Sc", "codopant": "Lu", "share": 50}, "added_cations_1e14_per_cm2": {"Lu": 3.63, "Sc": 3.63}, "method": "Learned potentials made this structure. NEP89 quenched the two films, and PET-MAD relaxed them, and then, with every mass set to 25 u, melted the middle of the stack at 5000 K, held it at 3200 K for 4.5 ps, cooled it to 1400 K in 9 ps and then to 100 K, and relaxed it. r²SCAN at 500 eV (PAW, Γ point, dipole correction) then relaxed it for up to 12 steps, towards 0.12 eV/Å. Atoms tagged 0 stayed where the potentials put them, and those tagged 2 moved as one body. The undoped stacks' and crystalline oxides' values were calculated beforehand in the DFT code, with the same PAW files. A threshold shift is the vacuum step of a blank, which is the same stack with a layer of HfO₂, less this stack's.", "check_against_measurements": "This method missed its check: for six elements, differences between mean shifts were 0.32 V off, where 0.25 was allowed and predicting no change gives 0.44. That supports a large change's direction, and not its size. The other quantities are unchecked. No measured shift was compared for Lu. Measured with Sc alone, in other stacks: −0.05 V for a whole film of its oxide, with fixed charge taken out (Adachi et al., ECS Transactions 11(4), 157, 2007).", "limits": "There is no silicon channel, gate metal or fixed charge, and the layer was put at the interface by hand. The potentials have no explicit long-range electrostatics. PET-MAD's energies favour large dipoles more than r²SCAN's do, so it probably exaggerates differences between layers. The slab's free faces can set its gap. The melt's height is fixed by an assumed volume for each oxide, which the added thickness mostly repeats.", "note": "This is one small glass. Its step scatters from glass to glass by 0.6 to 1.2 V, depending on the layer, so only the mean of many is a prediction. A state's shares are as the DFT code divides it among the atoms, and another division would give other shares.", "zero_of_the_shifts": "The blank only adds HfO₂ to HfO₂, which should shift nothing, yet its vacuum step lies 0.26 ± 0.05 V from that of the stack with no layer, for an unknown cause. So the zero of these shifts is unsure by about that much, and those from the blank were mostly more negative than the measured ones. This layer's mean shift is negative from the blank and positive from the stack with no layer, so the calculation doesn't show which way it moves a threshold.", "threshold_shift_of_all_cells_V": {"mean": -0.151, "standard_error": 0.079, "cells": 128, "mean_from_the_stack_with_no_layer": 0.113}, "r2SCAN": {"vacuum_step_hafnia_less_silica_eV": -2.127, "slab_gap_eV": 3.975, "highest_filled_state_shares": {"O": 0.87, "Si": 0.03, "Hf": 0.0, "Lu": 0.09, "Sc": 0.0}, "lowest_empty_state_shares": {"O": 0.39, "Si": 0.0, "Hf": 0.61, "Lu": 0.0, "Sc": 0.0}, "threshold_shift_V": 0.447, "largest_force_left_eV_per_angstrom": 0.224, "dopants": {"Lu": {"effective_coordination_number": 4.77, "oxygen_bond_angstrom": 2.158, "share_of_its_oxygens_on_Si": 0.5, "share_of_its_oxygens_on_Hf": 0.55}, "Sc": {"effective_coordination_number": 4.63, "oxygen_bond_angstrom": 2.075, "share_of_its_oxygens_on_Si": 0.5, "share_of_its_oxygens_on_Hf": 0.5}}, "Si_O_Si_bridges": 39, "oxygens_on_one_Si": 18, "O_O_bonds": 0}, "structure_from_the_learned_potentials": {"cell_angstrom": [10.5, 10.5, 29.0], "elements": "O O Si O O Si O Si Si O O O Si O O O O O O O O O O Si O O O O O Si Si O Si Si O O O O Si O O O O Si Si O Si Si Si O O Si Si O Si O O O Si O O O Si O Si O O Si O O O Si O O Hf O O O Hf O Hf O O O O O O Hf O O Hf O O O O O Hf O Hf O Hf O Hf O Hf Hf O Hf Hf Hf O Hf O O Hf O O Hf O Hf O Hf O O O O O O O O Hf Hf O Hf O O O O Hf O Hf O O O Lu O Lu O O O O O O O Sc Sc O Sc O O Lu Lu O Sc", "tags": "10111001000001111011110001100110010111100010001010000010110100100001101012122121121112211211112112221122221222212121212211221221111211122221121211111111111111111111", "positions_angstrom": [[6.744, 7.043, 11.269], [4.267, 9.809, 8.829], [1.451, 0.725, 11.817], [2.341, 2.728, 14.336], [8.956, 0.394, 13.411], [1.011, 0.326, 6.782], [6.202, 9.382, 6.909], [9.413, 9.736, 12.414], [4.406, 6.244, 7.25], [1.91, 1.123, 5.68], [3.037, 5.492, 7.641], [6.726, 3.792, 5.221], [10.164, 8.204, 6.669], [1.062, 6.261, 10.027], [0.367, 6.068, 13.816], [0.283, 10.121, 11.586], [9.149, 4.02, 11.119], [7.624, 4.59, 7.639], [2.377, 8.527, 9.912], [4.265, 6.27, 13.779], [0.78, 2.114, 12.069], [2.505, 0.553, 10.562], [8.337, 10.475, 7.899], [10.288, 6.881, 9.21], [7.386, 8.302, 8.948], [2.188, 4.027, 9.454], [8.227, 9.278, 11.378], [5.408, 3.419, 7.503], [9.9, 5.67, 8.205], [3.002, 7.815, 11.209], [6.333, 2.619, 12.977], [10.489, 1.35, 7.487], [3.357, 1.663, 6.207], [2.203, 5.233, 10.544], [8.288, 2.269, 6.567], [2.126, 4.636, 12.034], [3.545, 6.271, 10.738], [0.749, 0.611, 15.31], [7.826, 7.955, 10.5], [9.252, 4.658, 5.717], [2.946, 2.609, 7.488], [0.332, 9.541, 6.056], [4.25, 8.542, 11.872], [2.288, 4.052, 7.816], [7.985, 3.82, 6.249], [8.599, 2.178, 9.203], [8.03, 3.091, 10.483], [4.647, 9.438, 7.288], [2.737, 9.99, 9.351], [0.233, 6.815, 6.034], [1.908, 10.267, 8.006], [6.268, 4.406, 8.492], [8.918, 1.454, 7.806], [4.84, 5.424, 5.885], [2.158, 1.197, 14.698], [10.433, 8.205, 8.283], [6.482, 6.326, 15.094], [6.67, 3.941, 9.954], [7.622, 9.087, 7.562], [9.209, 7.115, 10.364], [4.16, 0.255, 6.435], [5.475, 5.844, 8.459], [0.801, 7.601, 13.465], [4.175, 7.852, 7.041], [10.364, 5.351, 6.672], [8.543, 8.26, 6.51], [1.026, 4.237, 6.815], [5.046, 7.074, 15.041], [4.2, 6.846, 16.477], [4.233, 2.712, 5.291], [7.285, 2.272, 11.68], [5.255, 3.833, 5.906], [5.104, 8.646, 14.771], [6.558, 0.73, 23.719], [6.393, 2.344, 19.587], [6.562, 4.23, 23.729], [1.307, 0.728, 23.719], [5.213, 7.618, 19.996], [2.603, 9.471, 23.35], [1.681, 8.298, 14.641], [6.458, 5.963, 19.488], [9.329, 2.478, 21.96], [9.918, 8.426, 13.275], [0.138, 0.736, 20.107], [7.328, 2.97, 14.269], [9.0, 7.73, 23.771], [6.607, 5.977, 21.767], [3.736, 4.604, 17.177], [0.061, 7.716, 20.018], [6.603, 9.48, 21.762], [1.499, 6.171, 19.712], [8.405, 5.673, 19.341], [7.66, 0.385, 19.32], [0.188, 2.526, 18.122], [6.608, 2.487, 21.765], [10.114, 7.504, 16.208], [9.587, 4.233, 18.546], [1.355, 5.974, 21.767], [2.605, 2.474, 23.353], [6.559, 7.731, 23.72], [6.3, 9.476, 19.586], [3.22, 5.854, 18.738], [7.855, 9.477, 23.345], [4.075, 9.473, 21.96], [10.441, 0.728, 22.245], [7.856, 2.476, 23.349], [4.716, 3.979, 15.56], [7.856, 5.977, 23.352], [2.604, 5.972, 23.355], [10.44, 7.727, 22.246], [3.749, 7.724, 23.777], [3.933, 1.029, 17.667], [3.753, 4.223, 23.779], [8.677, 1.18, 16.494], [5.19, 7.725, 22.249], [2.143, 8.862, 17.526], [4.078, 5.975, 21.966], [9.269, 1.024, 18.305], [1.307, 7.724, 23.722], [10.444, 4.228, 22.25], [0.521, 4.28, 20.107], [3.801, 7.861, 18.212], [9.0, 0.725, 23.77], [9.327, 9.478, 21.954], [3.054, 2.924, 18.146], [3.748, 0.719, 23.773], [1.358, 2.484, 21.766], [2.534, 0.559, 19.102], [8.234, 2.826, 18.992], [2.562, 7.99, 19.848], [0.197, 5.369, 15.716], [5.194, 4.227, 22.253], [5.835, 5.172, 17.77], [1.25, 9.537, 19.532], [2.146, 4.96, 15.957], [4.08, 2.477, 21.966], [1.354, 9.475, 21.763], [9.003, 4.225, 23.773], [5.189, 0.725, 22.247], [5.587, 2.069, 17.792], [0.749, 9.16, 16.126], [1.311, 4.227, 23.728], [10.21, 9.622, 18.035], [9.328, 5.977, 21.963], [9.289, 7.468, 18.221], [7.326, 7.98, 18.708], [6.836, 4.472, 15.88], [10.143, 3.673, 14.648], [5.625, 4.17, 20.154], [3.332, 0.692, 15.749], [5.248, 0.754, 20.168], [5.411, 1.338, 13.247], [1.766, 7.59, 12.198], [0.413, 5.825, 18.032], [9.11, 1.84, 14.727], [3.534, 4.249, 13.97], [2.398, 0.356, 13.221], [1.547, 2.335, 19.584], [8.926, 4.79, 16.709], [4.848, 9.619, 18.111], [4.489, 10.009, 13.392], [0.139, 4.001, 12.582], [5.363, 4.0, 12.719], [5.334, 6.003, 12.036]]}, "structure_after_r2SCAN": {"cell_angstrom": [10.5, 10.5, 29.0], "elements": "O O Si O O Si O Si Si O O O Si O O O O O O O O O O Si O O O O O Si Si O Si Si O O O O Si O O O O Si Si O Si Si Si O O Si Si O Si O O O Si O O O Si O Si O O Si O O O Si O O Hf O O O Hf O Hf O O O O O O Hf O O Hf O O O O O Hf O Hf O Hf O Hf O Hf Hf O Hf Hf Hf O Hf O O Hf O O Hf O Hf O Hf O O O O O O O O Hf Hf O Hf O O O O Hf O Hf O O O Lu O Lu O O O O O O O Sc Sc O Sc O O Lu Lu O Sc", "tags": "10111001000001111011110001100110010111100010001010000010110100100001101012122121121112211211112112221122221222212121212211221221111211122221121211111111111111111111", "positions_angstrom": [[6.661, 6.846, 11.152], [4.267, 9.809, 8.829], [1.22, 0.573, 11.596], [1.878, 2.586, 14.068], [8.822, 0.418, 13.151], [1.011, 0.326, 6.782], [6.202, 9.382, 6.909], [9.282, 9.667, 12.293], [4.406, 6.244, 7.25], [1.91, 1.123, 5.68], [3.037, 5.492, 7.641], [6.726, 3.792, 5.221], [10.164, 8.204, 6.669], [1.039, 6.233, 10.028], [0.111, 5.963, 13.562], [0.062, 9.963, 11.316], [8.92, 3.946, 11.185], [7.624, 4.59, 7.639], [2.406, 8.403, 9.815], [3.683, 6.123, 13.577], [0.579, 1.99, 11.67], [2.45, 0.404, 10.539], [8.337, 10.475, 7.899], [10.288, 6.881, 9.21], [7.386, 8.302, 8.948], [2.162, 3.984, 9.435], [8.036, 9.081, 11.454], [5.408, 3.419, 7.503], [9.9, 5.67, 8.205], [2.957, 7.723, 11.167], [6.055, 2.466, 12.786], [10.489, 1.35, 7.487], [3.357, 1.663, 6.207], [2.159, 5.183, 10.509], [8.288, 2.269, 6.567], [1.985, 4.519, 11.956], [3.493, 6.175, 10.765], [0.325, 0.508, 15.132], [7.742, 7.816, 10.466], [9.252, 4.658, 5.717], [2.946, 2.609, 7.488], [0.332, 9.541, 6.056], [4.178, 8.463, 11.858], [2.288, 4.052, 7.816], [7.985, 3.82, 6.249], [8.599, 2.178, 9.203], [7.89, 2.988, 10.462], [4.647, 9.438, 7.288], [2.734, 9.893, 9.313], [0.233, 6.815, 6.034], [1.908, 10.267, 8.006], [6.268, 4.406, 8.492], [8.918, 1.454, 7.806], [4.84, 5.424, 5.885], [1.724, 1.064, 14.493], [10.433, 8.205, 8.283], [5.961, 6.134, 14.46], [6.59, 3.877, 9.936], [7.622, 9.087, 7.562], [9.189, 7.079, 10.356], [4.16, 0.255, 6.435], [5.475, 5.844, 8.459], [0.695, 7.469, 13.372], [4.175, 7.852, 7.041], [10.364, 5.351, 6.672], [8.543, 8.26, 6.51], [1.026, 4.237, 6.815], [4.511, 6.902, 14.785], [3.794, 6.565, 16.234], [4.233, 2.712, 5.291], [7.058, 2.094, 11.548], [5.255, 3.833, 5.906], [4.689, 8.48, 14.698], [5.869, 0.449, 23.329], [5.779, 2.098, 19.222], [5.872, 3.949, 23.339], [0.618, 0.447, 23.329], [4.576, 7.367, 19.639], [1.913, 9.19, 22.96], [1.451, 7.983, 14.714], [5.858, 5.723, 19.141], [8.639, 2.197, 21.57], [9.923, 8.552, 13.381], [-0.543, 0.455, 19.727], [6.998, 2.77, 14.114], [8.31, 7.449, 23.381], [5.917, 5.696, 21.377], [3.262, 4.285, 16.916], [-0.581, 7.426, 19.648], [5.914, 9.199, 21.372], [0.9, 5.897, 19.347], [7.796, 5.4, 19.0], [6.999, 0.145, 18.989], [-0.464, 2.252, 17.731], [5.918, 2.206, 21.375], [9.519, 7.273, 15.851], [8.958, 3.974, 18.158], [0.666, 5.693, 21.377], [1.916, 2.193, 22.963], [5.87, 7.45, 23.33], [5.665, 9.195, 19.208], [2.639, 5.595, 18.397], [7.165, 9.196, 22.956], [3.386, 9.192, 21.57], [9.752, 0.447, 21.856], [7.166, 2.195, 22.96], [4.273, 3.752, 15.284], [7.166, 5.696, 22.962], [1.914, 5.691, 22.965], [9.751, 7.446, 21.856], [3.059, 7.443, 23.387], [3.353, 0.765, 17.463], [3.064, 3.942, 23.389], [8.143, 0.718, 16.133], [4.5, 7.444, 21.859], [1.481, 8.662, 17.219], [3.388, 5.694, 21.576], [8.631, 0.738, 17.976], [0.618, 7.443, 23.332], [9.755, 3.946, 21.86], [-0.14, 4.006, 19.724], [3.129, 7.63, 17.836], [8.31, 0.444, 23.38], [8.637, 9.197, 21.564], [2.425, 2.643, 17.86], [3.058, 0.438, 23.383], [0.668, 2.203, 21.376], [1.882, 0.296, 18.828], [7.592, 2.569, 18.548], [1.923, 7.71, 19.504], [-0.222, 5.235, 15.461], [4.505, 3.946, 21.863], [5.374, 4.899, 17.42], [0.605, 9.254, 19.156], [1.694, 4.758, 15.765], [3.391, 2.196, 21.576], [0.664, 9.194, 21.373], [8.314, 3.944, 23.383], [4.5, 0.444, 21.857], [4.941, 1.901, 17.453], [0.074, 8.974, 15.733], [0.621, 3.946, 23.338], [9.574, 9.332, 17.672], [8.638, 5.696, 21.573], [8.67, 7.192, 17.84], [6.703, 7.704, 18.353], [6.346, 4.34, 15.506], [9.793, 3.524, 14.458], [4.953, 3.91, 19.77], [2.929, 0.537, 15.485], [4.563, 0.503, 19.746], [5.041, 1.261, 13.053], [1.664, 7.64, 12.132], [-0.16, 5.574, 17.668], [8.782, 1.703, 14.585], [3.21, 4.042, 13.644], [1.985, 0.178, 13.074], [0.889, 2.069, 19.207], [8.377, 4.645, 16.349], [4.232, 9.337, 17.753], [4.114, 9.948, 13.381], [0.014, 3.799, 12.464], [5.159, 3.893, 12.571], [5.313, 5.944, 12.19]]}, "run_times": ["melt and quench of 2 cells with the learned potential PET-MAD, 64 runs (164 atoms): 2,068 to 5,318 s each on 4 vCPUs (AMD EPYC, Intel Xeon).", "r²SCAN relaxation, 128 runs (164 atoms): 130 to 958 s each on 16 vCPUs (AMD EPYC, Intel Xeon).", "HSE06 single point, 4 runs (164 atoms): 495 to 709 s each on 16 vCPUs (AMD EPYC)."]}